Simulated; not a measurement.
{"molecule": "V(OH)4", "what": "How tetrahydroxovanadium ionises, takes up an electron and breaks into ions, in the gas", "formula": "H4O4V", "ligands": {"OH": "hydroxo"}, "about": "Each species is calculated as one molecule in vacuum, in its lowest form found. Molecules are chosen to fill series, and some have never been made.", "series": ["The ions of M(OH)4, in the gas", "The ions of VX4, in the gas", "The ions of VEt₄₋ₙ(OH)ₙ, in the gas", "The ions of V(OH)ₙ, in the gas", "Ions by the loss of OH from M(OH)4, in the gas", "Ions by the loss of X from VX4, in the gas", "Ions by the loss of OH from V(OH)ₙ, in the gas"], "method": {"program": "PySCF 2.15.1, with density fitting. Our own code converges most of its orbitals, by direct minimisation, moves the atoms, and does some of its sums in a faster order.", "structures": "Relaxed in ωB97X-D3(BJ) and def2-TZVP (def2-SVP on C and H past 12 atoms), with core potentials beyond Kr, and with diffuse s and p functions for an anion. Differences of its forces gave the harmonic vibrations. Hirshfeld's charges and spins rest on spherical, spin-restricted Hartree–Fock atoms in their ground configurations, with fractional fillings.", "search": "A neutral's shapes, conformers and spins were searched with the learned potential OrbMol-v2, and then with DFT. Each ion was relaxed in its likely spins, first in def2-SVP, from the neutral's structure, from forms that the potential proposed and, with up to 8 atoms, from stretched and bent ones. It's the lowest form that any start reached, even if its bonds changed. Other isomers weren't searched for, and may lie lower.", "energies": "Differences of single points on those structures, with all electrons and scalar relativity (X2C), in x2c-TZVPPall with diffuse s, p and d functions (on H, x2c-TZVPall with a diffuse s). Each electronic state is the lowest found in ωB97X-D3(BJ), and the other methods start from it. Open shells are unrestricted, and so is a singlet where that was found to lower it. The main method is ωB97M-V, whose VV10 term is added after convergence, and B2GP-PLYP is a double hybrid. Each species has the spin that is lowest in ωB97M-V, unless all three other functionals put another lower. PBE0, and r²SCAN more so, tend to spread a hole or an extra electron too widely, which makes such ions too stable. An anion counts only if it holds its electron, in ωB97M-V and at its own structure, since the energy of one that doesn't depends on the basis.", "CCSD(T)": "On BHandHLYP's determinant of the same state, in x2c-QZVPPall with diffuse s to f functions (on H, x2c-TZVPPall with diffuse s and p). The empty orbitals are cut to the natural ones with fillings over about 10⁻⁴, and MP2 adds the rest. The valence is correlated, with the outer core of groups 1 to 12 and the filled d shell of groups 13 and 14. It isn't extrapolated to a complete basis.", "shared_terms": "Every method's value includes the same spin–orbit shift, from two-component X2C with Boettger's screening, in a split-valence basis, with 30% exact and 70% non-collinear Slater exchange, whose spin part is scaled where a transition metal's spin would otherwise change. In tests that scaling itself lowered a state by up to 0.14 eV (2% of an ionisation energy), and which states had it isn't recorded. The shift can also miss much of a degenerate level's lowering, which matters most in small radicals of heavy metals. Adiabatic values and thresholds are for 0 K, with the same unscaled zero-point energies. Vertical ones have none. An affinity is positive where the anion lies below the neutral.", "neutrals_whose_search_was_refined_in_PBE0-D3(BJ)_in_dft": ["V(OH)4", "V(OH)3", "OH"]}, "checks_against_measurements": ["On 24 measured vertical ionisation energies of transition metals' compounds (d⁰ and d¹⁰ halides and oxides, metallocenes and two carbonyls), ωB97M-V is off by a mean of 0.22 eV (2.3%), which passes the limit of 5% that was set beforehand, as do its trends. It had no case like this one, so this counts as unchecked.", "On 23 measured adiabatic ionisation energies of transition metals' compounds (small oxides, carbonyls, Cp compounds and three monofluorides), ωB97M-V is off by a mean of 0.22 eV (2.9%), which passes the limit of 5% that was set beforehand, as do its trends. It had no case like this one, so this counts as unchecked.", "On 36 measured adiabatic electron affinities of transition metals' compounds (mostly oxides and carbonyls, with only two halides), ωB97M-V is off by a mean of 0.20 eV (9.8%), which passes the limit of 12% that was set beforehand, as do its trends. It had no case like this one, so this counts as unchecked.", "On 14 measured vertical detachment energies (two thirds of them of metal halides' closed-shell anions), ωB97M-V is off by a mean of 0.13 eV (2.7%), but that is too few to judge. It gave no value for 1 more. Its mean signed error is -2.0%, and its largest is 0.22 eV. Its differences between related molecules are 17% off, and 5 of the 5 that are clearly not zero have the right sign. The other methods' mean errors are PBE0-D3(BJ) 11.1% on 14, r²SCAN-D4 15.0% on 14, B2GP-PLYP-D3(BJ) 5.4% on 14, CCSD(T) 1.2% on 14.", "On 16 measured thresholds of dissociative ionisation (of halomethanes, three hydrides and three carbonyls), ωB97M-V is off by a mean of 0.25 eV (2.1%), which passes the limit of 3% that was set beforehand, as do its trends. It had no case like this one, so this counts as unchecked.", "Vertical affinities and the other thresholds have no check of their own."], "check_of_the_search": "120 of these molecules, of up to 25 atoms, were drawn at random and calculated again from other starts, with twice the search. Of 63 main-group ones, 59 kept their ionisation energies and adiabatic affinity within 0.05 eV (about 0.5% of an ionisation energy), and in 1 a value changed by over 0.2 eV or only one search found the ion. Of 57 with a transition metal, 54 kept their ionisation energies and adiabatic affinity within 0.05 eV (about 0.5% of an ionisation energy), and in none a value changed by over 0.2 eV or only one search found the ion.", "check_in_a_second_code": "Psi4 1.11 repeated ωB97M-V's single points for 56 small molecules drawn at random, from its own first guess and with no search for the electronic state. Of 99 adiabatic ionisation energies and affinities, 88 agree within 0.02 eV (about 0.2% of an ionisation energy, or 1% of an affinity), and 9 differ by over 0.1 eV. In 8 of those Psi4's total energies are the higher, as they would be if it stopped in a higher state. The median difference is 0.3 meV. ", "doubts": ["Some of these results are doubtful; see the notes after them."], "ionisation": {"vertical_ionisation_energy": {"eV": {"ωB97M-V": 8.87, "PBE0-D3(BJ)": 8.68, "r²SCAN-D4": 8.05, "B2GP-PLYP-D3(BJ)": 8.05, "CCSD(T)": 8.38}, "agreement": "They agree on its sign, and span 0.82 eV (9% of ωB97M-V's).", "of_which_eV": {"spin–orbit": 0.0}}, "adiabatic_ionisation_energy": {"eV": {"ωB97M-V": 8.11, "PBE0-D3(BJ)": 7.95, "r²SCAN-D4": 7.46, "B2GP-PLYP-D3(BJ)": 7.51, "CCSD(T)": 7.77}, "agreement": "They agree on its sign, and span 0.65 eV (8% of ωB97M-V's).", "of_which_eV": {"zero-point": -0.02, "spin–orbit": 0.0}}, "the_ion's_relaxation_from_the_neutral's_structure_in_ωB97M-V_eV": -0.73, "the_orbital_that_is_emptied_in_ωB97M-V": {"percent_on": {"V 3d": 77, "O 2p": 13, "beyond the free atoms' filled and partly filled shells": 4}, "rms_radius_Å": 1.1, "without_that_electron_it_is_a": "singlet"}}, "attachment": {"vertical_electron_affinity": {"eV": {"ωB97M-V": 0.58, "PBE0-D3(BJ)": 0.4, "r²SCAN-D4": 0.24, "B2GP-PLYP-D3(BJ)": 0.38, "CCSD(T)": 0.48}, "agreement": "They agree on its sign, and span 0.34 eV (59% of ωB97M-V's).", "of_which_eV": {"spin–orbit": 0.0}}, "adiabatic_electron_affinity": {"eV": {"ωB97M-V": 1.52, "PBE0-D3(BJ)": 1.25, "r²SCAN-D4": 0.89, "B2GP-PLYP-D3(BJ)": 1.3, "CCSD(T)": 1.34}, "agreement": "They agree on its sign, and span 0.63 eV (41% of ωB97M-V's).", "of_which_eV": {"zero-point": 0.09, "spin–orbit": 0.0}}, "anion's_vertical_detachment_energy": {"eV": {"ωB97M-V": 2.37, "PBE0-D3(BJ)": 2.11, "r²SCAN-D4": 1.59, "B2GP-PLYP-D3(BJ)": 2.03, "CCSD(T)": 2.14}, "agreement": "They agree on its sign, and span 0.78 eV (33% of ωB97M-V's).", "of_which_eV": {"spin–orbit": 0.0}}, "the_ion's_relaxation_from_the_neutral's_structure_in_ωB97M-V_eV": -0.84, "the_extra_electron's_orbital_in_the_relaxed_anion_in_ωB97M-V": {"percent_on": {"V 3d": 70, "O 2p": 24, "beyond the free atoms' filled and partly filled shells": 5}, "rms_radius_Å": 1.2, "without_that_electron_it_is_a": "doublet"}}, "breaking": {"a_threshold_is": "The least energy that an electron has to bring, for two parts at rest in their lowest forms. An ion can appear later than that, since no barrier or rate of breaking is calculated, and attachment happens only at the molecule's resonances, which aren't calculated either. A negative threshold means that the step gives out energy. To break a bond into neutrals or an ion pair, an electron usually has to excite the molecule first, which can take several eV more than the energy given. Only the breaks that are listed were calculated, and another, such as one within a ligand or the loss of H2 or HX, may need less.", "breaks": [{"parts": [{"species": "V(OH)3", "name": "trihydroxovanadium", "spins": {"V(OH)3": "triplet", "V(OH)3⁺": "doublet", "V(OH)3⁻": "quartet"}, "in_ωB97M-V_eV": {"adiabatic ionisation energy": 7.73, "adiabatic electron affinity": 0.86}}, {"species": "OH", "name": "hydroxyl radical", "spins": {"OH": "doublet", "OH⁺": "triplet", "OH⁻": "singlet"}, "in_ωB97M-V_eV": {"adiabatic ionisation energy": 12.98, "adiabatic electron affinity": 1.7}}], "thresholds": [{"bond dissociation energy at 0 K": "V(OH)4 → V(OH)3 + OH", "eV": {"ωB97M-V": 3.76, "PBE0-D3(BJ)": 3.81, "r²SCAN-D4": 4.18, "B2GP-PLYP-D3(BJ)": 4.0, "CCSD(T)": 4.04}, "agreement": "They agree on its sign, and span 0.42 eV (11% of ωB97M-V's).", "of_which_eV": {"zero-point": -0.21, "spin–orbit": 0.0}}, {"dissociative ionisation": "e⁻ + V(OH)4 → V(OH)3⁺ + OH + 2 e⁻", "eV": {"ωB97M-V": 11.49, "PBE0-D3(BJ)": 11.42, "r²SCAN-D4": 11.44, "B2GP-PLYP-D3(BJ)": 11.39, "CCSD(T)": 11.52}, "agreement": "They agree on its sign, and span 0.13 eV (1% of ωB97M-V's).", "of_which_eV": {"zero-point": -0.19, "spin–orbit": 0.0}, "dissociation_energy_of_V(OH)4⁺_into_these_in_ωB97M-V_eV": 3.37}, {"dissociative ionisation": "e⁻ + V(OH)4 → V(OH)3 + OH⁺ + 2 e⁻", "eV": {"ωB97M-V": 16.74, "PBE0-D3(BJ)": 16.77, "r²SCAN-D4": 17.18, "B2GP-PLYP-D3(BJ)": 16.93, "CCSD(T)": 16.97}, "agreement": "They agree on its sign, and span 0.44 eV (3% of ωB97M-V's).", "of_which_eV": {"zero-point": -0.25, "spin–orbit": 0.0}, "dissociation_energy_of_V(OH)4⁺_into_these_in_ωB97M-V_eV": 8.62}, {"dissociative attachment": "e⁻ + V(OH)4 → V(OH)3⁻ + OH", "eV": {"ωB97M-V": 2.9, "PBE0-D3(BJ)": 2.94, "r²SCAN-D4": 3.43, "B2GP-PLYP-D3(BJ)": 3.12, "CCSD(T)": 3.18}, "agreement": "They agree on its sign, and span 0.53 eV (18% of ωB97M-V's).", "of_which_eV": {"zero-point": -0.23, "spin–orbit": 0.0}, "dissociation_energy_of_V(OH)4⁻_into_these_in_ωB97M-V_eV": 4.42}, {"dissociative attachment": "e⁻ + V(OH)4 → V(OH)3 + OH⁻", "eV": {"ωB97M-V": 2.06, "PBE0-D3(BJ)": 2.24, "r²SCAN-D4": 2.57, "B2GP-PLYP-D3(BJ)": 2.27, "CCSD(T)": 2.26}, "agreement": "They agree on its sign, and span 0.51 eV (25% of ωB97M-V's).", "of_which_eV": {"zero-point": -0.2, "spin–orbit": 0.0}, "dissociation_energy_of_V(OH)4⁻_into_these_in_ωB97M-V_eV": 3.57}, {"ion pair": "e⁻ + V(OH)4 → V(OH)3⁺ + OH⁻ + e⁻", "eV": {"ωB97M-V": 9.78, "PBE0-D3(BJ)": 9.84, "r²SCAN-D4": 9.82, "B2GP-PLYP-D3(BJ)": 9.65, "CCSD(T)": 9.74}, "agreement": "They agree on its sign, and span 0.19 eV (2% of ωB97M-V's).", "of_which_eV": {"zero-point": -0.18, "spin–orbit": 0.0}}]}], "notes": ["In ωB97M-V the lowest dissociative ionisation here is e⁻ + V(OH)4 → V(OH)3⁺ + OH + 2 e⁻, at 11.49 eV. It's the lowest in the other methods too.", "In ωB97M-V the lowest dissociative attachment here is e⁻ + V(OH)4 → V(OH)3 + OH⁻, at 2.06 eV. It's the lowest in the other methods too."]}, "structures": [{"species": "V(OH)4", "spin": "doublet", "⟨S²⟩_in_ωB97M-V": 0.76, "in_ωB97X-D3(BJ)": {"parts": [{"part": "V", "count": 1, "Hirshfeld_charge_e": 0.6, "Hirshfeld_spin": 0.93}, {"part": "OH", "count": 2, "distances_Å": {"V–O": 1.781}, "Hirshfeld_charge_e": -0.16, "Hirshfeld_spin": 0.03}, {"part": "OH", "count": 2, "distances_Å": {"V–O": 1.769}, "Hirshfeld_charge_e": -0.14, "Hirshfeld_spin": 0.01}], "angles_degrees": {"O–V–O": [102, 110, 111, 113]}, "zero_point_energy_eV": 1.477, "atoms_Å": "V 0.000 0.000 0.000; O -0.610 1.285 1.073; H -1.527 1.200 1.356; O -1.438 -1.050 -0.167; H -1.378 -1.845 -0.708; O 0.453 0.653 -1.580; H -0.163 1.169 -2.110; O 1.314 -0.899 0.770; H 1.212 -1.308 1.636"}}, {"species": "V(OH)4⁺", "spin": "singlet", "spins_relaxed": ["singlet", "triplet"], "starts_relaxed": {"by the learned potential": 38, "by DFT": 4}, "in_ωB97X-D3(BJ)": {"parts": [{"part": "V", "count": 1, "Hirshfeld_charge_e": 0.82}, {"part": "OH", "count": 4, "distances_Å": {"V–O": 1.693}, "Hirshfeld_charge_e": 0.04}], "angles_degrees": {"O–V–O": [107, 111]}, "zero_point_energy_eV": 1.454, "atoms_Å": "V 0.000 0.000 0.000; O -1.273 0.821 0.758; H -1.335 1.449 1.494; O -0.562 -1.559 -0.350; H -0.448 -2.170 -1.095; O 0.477 0.801 -1.414; H 0.059 1.448 -2.002; O 1.358 -0.065 1.009; H 1.725 -0.729 1.613"}}, {"species": "V(OH)4⁻", "spin": "triplet", "⟨S²⟩_in_ωB97M-V": 2.01, "spins_relaxed": ["singlet", "triplet"], "electronic_energies_of_other_low_spins_over_this_one_eV": {"singlet": {"ωB97M-V": 0.53, "PBE0-D3(BJ)": 0.52, "r²SCAN-D4": 0.6, "B2GP-PLYP-D3(BJ)": 0.61, "note": "This is a mixture of spins (⟨S²⟩ is 0.99 in ωB97M-V), so the pure singlet's gap may differ much. It's probably about twice as large."}}, "starts_relaxed": {"by the learned potential": 38, "by DFT": 4}, "in_ωB97X-D3(BJ)": {"parts": [{"part": "V", "count": 1, "Hirshfeld_charge_e": 0.36, "Hirshfeld_spin": 1.81}, {"part": "OH", "count": 4, "distances_Å": {"V–O": 1.902}, "Hirshfeld_charge_e": -0.34, "Hirshfeld_spin": 0.05}], "angles_degrees": {"O–V–O": [104, 121]}, "zero_point_energy_eV": 1.382, "atoms_Å": "V 0.000 0.000 0.000; O 0.380 -0.550 1.780; H 0.078 0.081 2.439; O -1.539 1.103 0.181; H -1.630 1.736 -0.535; O -0.060 -1.627 -0.984; H -0.330 -2.379 -0.452; O 1.218 1.078 -0.987; H 1.863 0.559 -1.473"}}], "notes_on_the_results": {"doubts": ["ωB97M-V is 0.48 eV from CCSD(T) for the vertical ionisation energy, so the main value is unsure.", "CCSD(T) is unsure, since its triples move it by 1.10 eV for the vertical ionisation energy (and over 0.6 eV for the adiabatic electron affinity, the vertical electron affinity, the adiabatic ionisation energy, the anion's vertical detachment energy and 3 thresholds)."]}, "run_times": ["ωB97X-D3(BJ) relaxations of a neutral species, with its vibrations, and its single points in four functionals and with spin–orbit coupling, and its ions at that structure, its Hartree–Fock orbitals and its dipole in small fields, in PySCF, 3 runs (2 to 9 atoms): 21 to 1,529 s each on 4 vCPUs (AMD EPYC).", "CCSD(T) in a quadruple-zeta basis, in PySCF, 12 runs (7 to 9 atoms): 186 to 2,227 s each on 16 vCPUs (AMD EPYC).", "search over the ions' shapes, conformers and spins, with the learned potential OrbMol-v2, 2 runs (7 to 9 atoms): 59 to 77 s each on 4 vCPUs (AMD EPYC).", "ωB97X-D3(BJ) relaxations of a cation, with its vibrations, and its single points in four functionals and with spin–orbit coupling, in PySCF, 3 runs (2 to 9 atoms): 16 to 909 s each on 4 vCPUs (AMD EPYC).", "ωB97X-D3(BJ) relaxations of an anion, with its vibrations, and its single points in four functionals and with spin–orbit coupling, in PySCF, 3 runs (2 to 9 atoms): 16 to 1,876 s each on 4 vCPUs (AMD EPYC).", "CCSD(T) in a quadruple-zeta basis, in PySCF, 3 runs (2 atoms): 8 s each on 4 vCPUs (AMD EPYC)."]}